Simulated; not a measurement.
{"formula": "Na2UGeTe4", "space_group": "P2/m", "property": "orbital make-up of the electronic states", "method": {"name": "r²SCAN+rVV10, with Löwdin's projections of the states", "program": "our DFT code", "known_error": "In our tests on 61 crystals, our DFT code and VASP agreed within 0.05 eV on a centre and 1 point on a share nine times in ten, but another choice of orbitals often changes a share by 10 to 60% of itself, and typically moves a centre by 0.1 eV, or by 0.3 for an early metal's d and 0.7 for a metal's p."}, "notes": ["Our DFT code projects the states on free atoms' orbitals, made orthogonal by Löwdin's method, and our own script averages over energy, so counts and shares are approximate.", "A shell's centre is the mean energy of the middle 80% of its filled states, over all its element's atoms, and its marks are the means around their 10% and 90% points. Its count includes its share of the bonds, so a formally empty shell has one too.", "Energies are from the valence-band top, and states are counted down to −12 eV, or −17 for U 6d, Ge 4s, Ge 4p, Te 5s and Te 5p. A shell may have gaps between its marks, so its centre is a mean and needn't be a level. Weight in a distant band can pull a mark far out, and the centre too.", "In reality the 5f states of U are much changed by spin–orbit coupling and by correlation, which are left out, so their figures are only a rough guide.", "The shares of the highest filled and the lowest empty state are means over any states that are degenerate with them. Those within 0.3 eV can differ, since a flatter band nearby can outweigh that state.", "The rest of the states lies in shells that aren't named, such as most elements' outer s, or in no orbital, as between the atoms. Most metals' empty p shells aren't projected on, so their neighbours' counts and shares take in part of that weight.", "The d shell of U is wide enough to take in part of the neighbours' states, so its weight in the filled states can be too high.", "These states are calculated without spin–orbit coupling, which would split Te 5p.", "The remaining notes are on the crystal's structure and ground state.", "A partly filled 5f shell has several states in r²SCAN, and a calculation can end in one that is up to 0.1 eV per atom above the lowest, with another gap and another ranking of the magnetic orders.", "The ground state's moments on uranium are the spins alone, without the orbital moments that spin–orbit coupling brings. The real moments on uranium, and their order, may be quite different, or they may vanish.", "Spin–orbit coupling, which is left out, splits the 5f bands of uranium, and may change the band gap markedly.", "r²SCAN+rVV10 can choose the wrong magnetic order, or give one to a crystal that really has none."], "caution": "The crystal's structure or ground state is in some doubt; see the notes after the results.", "structure": {"cell": {"a": 7.631, "b": 4.417, "c": 7.684, "beta": 108.86}, "sites": [["Na", "1a", 0, 0, 0], ["Na", "1e", 0.5, 0.5, 0], ["U", "1f", 0, 0.5, 0.5], ["Ge", "1g", 0.5, 0, 0.5], ["Te", "2m", 0.2499, 0, 0.7328], ["Te", "2n", 0.2586, 0.5, 0.275]], "relaxed_in": "r²SCAN+rVV10", "starting_structure": "a calculated one from the Alexandria database"}, "values": {"filled_shells": {"U 6d": {"electrons_per_atom": 2.5, "centre_eV": null, "lower_mark_eV": null, "upper_mark_eV": -1.2}, "U 5f": {"electrons_per_atom": 2.9, "centre_eV": -0.81, "lower_mark_eV": -1.9, "upper_mark_eV": -0.3}, "Ge 4s": {"electrons_per_atom": 1.9, "centre_eV": -6.9, "lower_mark_eV": -10.7, "upper_mark_eV": -0.8}, "Ge 4p": {"electrons_per_atom": 2.0, "centre_eV": null, "lower_mark_eV": null, "upper_mark_eV": -1.8}, "Te 5s": {"electrons_per_atom": 1.7, "centre_eV": -10.72, "lower_mark_eV": -11.4, "upper_mark_eV": -8.8}, "Te 5p": {"electrons_per_atom": 4.5, "centre_eV": -2.18, "lower_mark_eV": -3.7, "upper_mark_eV": -0.9}}, "shares_within_0.3_eV_of_the_valence_band_top_percent": {"U 5f": 68, "Te 5p": 25, "U 6d": 4, "Ge 4s": 1, "Ge 4p": 1, "the rest": 1}, "shares_within_0.3_eV_of_the_conduction_band_bottom_percent": {"U 5f": 76, "Te 5p": 18, "U 6d": 1, "Ge 4p": 1, "the rest": 3}, "shares_of_the_highest_filled_state_percent": {"U 5f": 68, "Te 5p": 31, "Ge 4p": 1, "the rest": 1}, "shares_of_the_lowest_empty_state_percent": {"U 5f": 85, "Te 5p": 12, "Te 5s": 1, "the rest": 3}, "other_spins_edge_below_the_valence_band_top_eV": 0.26, "other_spins_edge_above_the_conduction_band_bottom_eV": 0.95, "top_and_bottom_have_opposite_spins": false}, "ground_state": {"method": "r²SCAN+rVV10", "program": "our DFT code", "energy_above_hull_meV_per_atom": 37, "magnetic_order": "ferromagnetic"}, "notes_on_the_results": {"notes": ["Part of U 6d lies far down, among the s bands, which pull its lower mark down to −10.8 eV, and can pull its centre too, which comes out at −3.43 eV, so neither is given as a value.", "Part of Ge 4p lies far down, among the s bands, which pull its lower mark down to −9.9 eV, and can pull its centre too, which comes out at −3.71 eV, so neither is given as a value.", "The remaining notes are on the crystal's structure and ground state.", "In r²SCAN+rVV10, a gap as narrow as this crystal's is often half the real one, or less."]}, "run_times": {"this_property": ["Our DFT code, r²SCAN+rVV10 single point with density of states, 2 runs (8 atoms, 832-point k-mesh for the density of states, spin-polarised): 2.4 min (112 k-points) and 6.4 min (360 k-points) on 16 vCPUs (Intel Xeon)."]}}